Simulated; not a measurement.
{"molecule": "PtCl", "what": "How platinum monochloride ionises, takes up an electron and breaks into ions, in the gas", "formula": "ClPt", "about": "Each species is calculated as one molecule in vacuum, in its lowest form found. Molecules are chosen to fill series, and some have never been made.", "series": ["The ions of MCl, in the gas", "The ions of PtX, in the gas", "The ions of PtClₙ, in the gas", "The ions of PtCl(CO)ₙ, in the gas", "Ions by the loss of Cl from MCl, in the gas", "Ions by the loss of X from PtX, in the gas", "Ions by the loss of Cl from PtClₙ, in the gas", "Ions by the loss of Cl from PtCl(CO)ₙ, in the gas"], "method": {"program": "PySCF 2.15.1, with density fitting. Our own code converges most of its orbitals, by direct minimisation, moves the atoms, and does some of its sums in a faster order.", "structures": "Relaxed in ωB97X-D3(BJ) and def2-TZVP (def2-SVP on C and H past 12 atoms), with core potentials beyond Kr, and with diffuse s and p functions for an anion. Differences of its forces gave the harmonic vibrations. Hirshfeld's charges and spins rest on spherical, spin-restricted Hartree–Fock atoms in their ground configurations, with fractional fillings.", "search": "A neutral's shapes, conformers and spins were searched with the learned potential OrbMol-v2, and then with DFT. Each ion was relaxed in its likely spins, first in def2-SVP, from the neutral's structure, from forms that the potential proposed and, with up to 8 atoms, from stretched and bent ones. It's the lowest form that any start reached, even if its bonds changed. Other isomers weren't searched for, and may lie lower.", "energies": "Differences of single points on those structures, with all electrons and scalar relativity (X2C), in x2c-TZVPPall with diffuse s, p and d functions (on H, x2c-TZVPall with a diffuse s). Each electronic state is the lowest found in ωB97X-D3(BJ), and the other methods start from it. Open shells are unrestricted, and so is a singlet where that was found to lower it. The main method is ωB97M-V, whose VV10 term is added after convergence, and B2GP-PLYP is a double hybrid. Each species has the spin that is lowest in ωB97M-V, unless all three other functionals put another lower. PBE0, and r²SCAN more so, tend to spread a hole or an extra electron too widely, which makes such ions too stable. An anion counts only if it holds its electron, in ωB97M-V and at its own structure, since the energy of one that doesn't depends on the basis.", "CCSD(T)": "On BHandHLYP's determinant of the same state, in x2c-QZVPPall with diffuse s to f functions (on H, x2c-TZVPPall with diffuse s and p). The empty orbitals are cut to the natural ones with fillings over about 10⁻⁴, and MP2 adds the rest. The valence is correlated, with the outer core of groups 1 to 12 and the filled d shell of groups 13 and 14. It isn't extrapolated to a complete basis.", "shared_terms": "Every method's value includes the same spin–orbit shift, from two-component X2C with Boettger's screening, in a split-valence basis, with 30% exact and 70% non-collinear Slater exchange, whose spin part is scaled where a transition metal's spin would otherwise change. In tests that scaling itself lowered a state by up to 0.14 eV (2% of an ionisation energy), and which states had it isn't recorded. The shift can also miss much of a degenerate level's lowering, which matters most in small radicals of heavy metals. Adiabatic values and thresholds are for 0 K, with the same unscaled zero-point energies. Vertical ones have none. An affinity is positive where the anion lies below the neutral.", "neutrals_whose_search_was_refined_in_PBE0-D3(BJ)_in_dft": ["PtCl"]}, "checks_against_measurements": ["On 24 measured vertical ionisation energies of transition metals' compounds (d⁰ and d¹⁰ halides and oxides, metallocenes and two carbonyls), ωB97M-V is off by a mean of 0.22 eV (2.3%), which passes the limit of 5% that was set beforehand, as do its trends. It had no case like this one, so this counts as unchecked.", "On 23 measured adiabatic ionisation energies of transition metals' compounds (small oxides, carbonyls, Cp compounds and three monofluorides), ωB97M-V is off by a mean of 0.22 eV (2.9%), which passes the limit of 5% that was set beforehand, as do its trends. It had no case like this one, so this counts as unchecked.", "On 36 measured adiabatic electron affinities of transition metals' compounds (mostly oxides and carbonyls, with only two halides), ωB97M-V is off by a mean of 0.20 eV (9.8%), which passes the limit of 12% that was set beforehand, as do its trends. It had no case like this one, so this counts as unchecked.", "On 14 measured vertical detachment energies (two thirds of them of metal halides' closed-shell anions), ωB97M-V is off by a mean of 0.13 eV (2.7%), but that is too few to judge. It gave no value for 1 more. Its mean signed error is -2.0%, and its largest is 0.22 eV. Its differences between related molecules are 17% off, and 5 of the 5 that are clearly not zero have the right sign. The other methods' mean errors are PBE0-D3(BJ) 11.1% on 14, r²SCAN-D4 15.0% on 14, B2GP-PLYP-D3(BJ) 5.4% on 14, CCSD(T) 1.2% on 14.", "On 16 measured thresholds of dissociative ionisation (of halomethanes, three hydrides and three carbonyls), ωB97M-V is off by a mean of 0.25 eV (2.1%), which passes the limit of 3% that was set beforehand, as do its trends. It had no case like this one, so this counts as unchecked.", "Vertical affinities and the other thresholds have no check of their own."], "check_of_the_search": "120 of these molecules, of up to 25 atoms, were drawn at random and calculated again from other starts, with twice the search. Of 63 main-group ones, 59 kept their ionisation energies and adiabatic affinity within 0.05 eV (about 0.5% of an ionisation energy), and in 1 a value changed by over 0.2 eV or only one search found the ion. Of 57 with a transition metal, 54 kept their ionisation energies and adiabatic affinity within 0.05 eV (about 0.5% of an ionisation energy), and in none a value changed by over 0.2 eV or only one search found the ion.", "check_in_a_second_code": "Psi4 1.11 repeated ωB97M-V's single points for 56 small molecules drawn at random, from its own first guess and with no search for the electronic state. Of 99 adiabatic ionisation energies and affinities, 88 agree within 0.02 eV (about 0.2% of an ionisation energy, or 1% of an affinity), and 9 differ by over 0.1 eV. In 8 of those Psi4's total energies are the higher, as they would be if it stopped in a higher state. The median difference is 0.3 meV. ", "doubts": ["Some of these results are doubtful; see the notes after them."], "ionisation": {"vertical_ionisation_energy": {"eV": {"ωB97M-V": 9.67, "PBE0-D3(BJ)": 9.58, "r²SCAN-D4": 9.45, "B2GP-PLYP-D3(BJ)": 9.65, "CCSD(T)": 9.65}, "agreement": "They agree on its sign, and span 0.22 eV (2% of ωB97M-V's).", "of_which_eV": {"spin–orbit": -0.07}}, "adiabatic_ionisation_energy": {"eV": {"ωB97M-V": 9.57, "PBE0-D3(BJ)": 9.47, "r²SCAN-D4": 9.35, "B2GP-PLYP-D3(BJ)": 9.54, "CCSD(T)": 9.55}, "agreement": "They agree on its sign, and span 0.22 eV (2% of ωB97M-V's).", "of_which_eV": {"zero-point": 0.0, "spin–orbit": -0.1}}, "the_ion's_relaxation_from_the_neutral's_structure_in_ωB97M-V_eV": -0.07, "the_orbital_that_is_emptied_in_ωB97M-V": {"percent_on": {"Pt 5d": 52, "Cl 3p": 47}, "rms_radius_Å": 1.6, "without_that_electron_it_is_a": "triplet"}}, "attachment": {"vertical_electron_affinity": {"eV": {"ωB97M-V": 2.02, "PBE0-D3(BJ)": 2.16, "r²SCAN-D4": 2.38, "B2GP-PLYP-D3(BJ)": 2.37, "CCSD(T)": 2.41}, "agreement": "They agree on its sign, and span 0.39 eV (19% of ωB97M-V's).", "of_which_eV": {"spin–orbit": -0.31}}, "adiabatic_electron_affinity": {"eV": {"ωB97M-V": 2.03, "PBE0-D3(BJ)": 2.16, "r²SCAN-D4": 2.38, "B2GP-PLYP-D3(BJ)": 2.37, "CCSD(T)": 2.42}, "agreement": "They agree on its sign, and span 0.39 eV (19% of ωB97M-V's).", "of_which_eV": {"zero-point": 0.0, "spin–orbit": -0.31}}, "anion's_vertical_detachment_energy": {"eV": {"ωB97M-V": 2.04, "PBE0-D3(BJ)": 2.17, "r²SCAN-D4": 2.39, "B2GP-PLYP-D3(BJ)": 2.38, "CCSD(T)": 2.42}, "agreement": "They agree on its sign, and span 0.38 eV (19% of ωB97M-V's).", "of_which_eV": {"spin–orbit": -0.3}}, "the_ion's_relaxation_from_the_neutral's_structure_in_ωB97M-V_eV": 0.0, "the_extra_electron's_orbital_in_the_relaxed_anion_in_ωB97M-V": {"percent_on": {"Pt 5d": 53, "Pt 6s": 43}, "rms_radius_Å": 1.5, "without_that_electron_it_is_a": "doublet"}}, "breaking": {"a_threshold_is": "The least energy that an electron has to bring, for two parts at rest in their lowest forms. An ion can appear later than that, since no barrier or rate of breaking is calculated, and attachment happens only at the molecule's resonances, which aren't calculated either. A negative threshold means that the step gives out energy. To break a bond into neutrals or an ion pair, an electron usually has to excite the molecule first, which can take several eV more than the energy given. Only the breaks that are listed were calculated, and another, such as one within a ligand or the loss of H2 or HX, may need less.", "breaks": [{"parts": [{"species": "Pt", "name": "platinum atom", "spins": {"Pt": "triplet", "Pt⁺": "doublet", "Pt⁻": "doublet"}, "in_ωB97M-V_eV": {"adiabatic ionisation energy": 8.66, "adiabatic electron affinity": 1.74}}, {"species": "Cl", "name": "chlorine atom", "spins": {"Cl": "doublet", "Cl⁺": "triplet", "Cl⁻": "singlet"}, "in_ωB97M-V_eV": {"adiabatic ionisation energy": 12.99, "adiabatic electron affinity": 3.59}}], "thresholds": [{"bond dissociation energy at 0 K": "PtCl → Pt + Cl", "eV": {"ωB97M-V": 3.41, "PBE0-D3(BJ)": 3.34, "r²SCAN-D4": 3.4, "B2GP-PLYP-D3(BJ)": 3.25, "CCSD(T)": 3.25}, "agreement": "They agree on its sign, and span 0.16 eV (5% of ωB97M-V's).", "of_which_eV": {"zero-point": -0.02, "spin–orbit": 0.04}}, {"dissociative ionisation": "e⁻ + PtCl → Pt⁺ + Cl + 2 e⁻", "eV": {"ωB97M-V": 12.07, "PBE0-D3(BJ)": 12.33, "r²SCAN-D4": 12.58, "B2GP-PLYP-D3(BJ)": 12.17, "CCSD(T)": 12.11}, "agreement": "They agree on its sign, and span 0.51 eV (4% of ωB97M-V's).", "of_which_eV": {"zero-point": -0.02, "spin–orbit": -0.07}, "dissociation_energy_of_PtCl⁺_into_these_in_ωB97M-V_eV": 2.5}, {"dissociative ionisation": "e⁻ + PtCl → Pt + Cl⁺ + 2 e⁻", "eV": {"ωB97M-V": 16.39, "PBE0-D3(BJ)": 16.32, "r²SCAN-D4": 16.43, "B2GP-PLYP-D3(BJ)": 16.14, "CCSD(T)": 16.15}, "agreement": "They agree on its sign, and span 0.29 eV (2% of ωB97M-V's).", "of_which_eV": {"zero-point": -0.02, "spin–orbit": 0.06}, "dissociation_energy_of_PtCl⁺_into_these_in_ωB97M-V_eV": 6.82}, {"dissociative attachment": "e⁻ + PtCl → Pt⁻ + Cl", "eV": {"ωB97M-V": 1.67, "PBE0-D3(BJ)": 1.44, "r²SCAN-D4": 1.32, "B2GP-PLYP-D3(BJ)": 1.28, "CCSD(T)": 1.13}, "agreement": "They agree on its sign, and span 0.54 eV (32% of ωB97M-V's).", "of_which_eV": {"zero-point": -0.02, "spin–orbit": 0.0}, "dissociation_energy_of_PtCl⁻_into_these_in_ωB97M-V_eV": 3.69}, {"dissociative attachment": "e⁻ + PtCl → Pt + Cl⁻", "eV": {"ωB97M-V": -0.18, "PBE0-D3(BJ)": -0.18, "r²SCAN-D4": -0.17, "B2GP-PLYP-D3(BJ)": -0.26, "CCSD(T)": -0.27}, "agreement": "They agree on its sign, and span 0.10 eV (56% of ωB97M-V's).", "of_which_eV": {"zero-point": -0.02, "spin–orbit": 0.08}, "dissociation_energy_of_PtCl⁻_into_these_in_ωB97M-V_eV": 1.85}, {"ion pair": "e⁻ + PtCl → Pt⁺ + Cl⁻ + e⁻", "eV": {"ωB97M-V": 8.48, "PBE0-D3(BJ)": 8.81, "r²SCAN-D4": 9.01, "B2GP-PLYP-D3(BJ)": 8.66, "CCSD(T)": 8.59}, "agreement": "They agree on its sign, and span 0.53 eV (6% of ωB97M-V's).", "of_which_eV": {"zero-point": -0.02, "spin–orbit": -0.03}}]}], "notes": ["In ωB97M-V the lowest dissociative ionisation here is e⁻ + PtCl → Pt⁺ + Cl + 2 e⁻, at 12.07 eV. It's the lowest in the other methods too.", "In ωB97M-V the lowest dissociative attachment here is e⁻ + PtCl → Pt + Cl⁻, at -0.18 eV. It's the lowest in the other methods too."]}, "structures": [{"species": "PtCl", "spin": "doublet", "⟨S²⟩_in_ωB97M-V": 0.75, "in_ωB97X-D3(BJ)": {"parts": [{"part": "Pt", "count": 1, "Hirshfeld_charge_e": 0.28, "Hirshfeld_spin": 0.95}, {"part": "Cl", "count": 1, "distances_Å": {"Pt–Cl": 2.212}, "Hirshfeld_charge_e": -0.28, "Hirshfeld_spin": 0.05}], "zero_point_energy_eV": 0.024, "harmonic_wavenumbers_cm⁻¹": "392", "atoms_Å": "Pt 0.000 0.000 0.000; Cl -1.718 0.672 1.221"}}, {"species": "PtCl⁺", "spin": "triplet", "⟨S²⟩_in_ωB97M-V": 2.01, "spins_relaxed": ["singlet", "triplet", "quintet"], "electronic_energies_of_other_low_spins_over_this_one_eV": {"singlet": {"ωB97M-V": 0.15, "PBE0-D3(BJ)": 0.13, "r²SCAN-D4": 0.1, "B2GP-PLYP-D3(BJ)": 0.13, "note": "This is a mixture of spins (⟨S²⟩ is 1.01 in ωB97M-V), so the pure singlet's gap may differ much. It's probably about twice as large."}}, "starts_relaxed": {"by DFT": 9}, "in_ωB97X-D3(BJ)": {"parts": [{"part": "Pt", "count": 1, "Hirshfeld_charge_e": 0.84, "Hirshfeld_spin": 1.43}, {"part": "Cl", "count": 1, "distances_Å": {"Pt–Cl": 2.13}, "Hirshfeld_charge_e": 0.16, "Hirshfeld_spin": 0.57}], "zero_point_energy_eV": 0.028, "harmonic_wavenumbers_cm⁻¹": "452", "atoms_Å": "Pt 0.000 0.000 0.000; Cl -1.616 0.659 1.221"}}, {"species": "PtCl⁻", "spin": "singlet", "spins_relaxed": ["singlet", "triplet"], "starts_relaxed": {"by DFT": 8}, "in_ωB97X-D3(BJ)": {"parts": [{"part": "Pt", "count": 1, "Hirshfeld_charge_e": -0.54}, {"part": "Cl", "count": 1, "distances_Å": {"Pt–Cl": 2.215}, "Hirshfeld_charge_e": -0.46}], "zero_point_energy_eV": 0.022, "harmonic_wavenumbers_cm⁻¹": "353", "atoms_Å": "Pt 0.000 0.000 0.000; Cl -1.677 0.685 1.275"}}], "notes_on_the_results": {"doubts": ["ωB97M-V is 0.54 eV from CCSD(T) for e⁻ + PtCl → Pt⁻ + Cl (and over 0.35 eV for the adiabatic electron affinity, the anion's vertical detachment energy and the vertical electron affinity), so the main value is unsure.", "The spin–orbit shift, which is only rough for a transition metal's ions, is 0.31 eV for the vertical electron affinity (and over 0.1 eV for the adiabatic ionisation energy, the anion's vertical detachment energy and the adiabatic electron affinity).", "The singlet of Pt lies too close to its triplet to be sure of its spin."]}, "run_times": ["ωB97X-D3(BJ) relaxations of a neutral species, with its vibrations, and its single points in four functionals and with spin–orbit coupling, and its ions at that structure, its Hartree–Fock orbitals and its dipole in small fields, in PySCF, 3 runs (1 to 2 atoms): 20 to 448 s each on 4 vCPUs (AMD EPYC).", "CCSD(T) in a quadruple-zeta basis, in PySCF, 3 runs (2 atoms): 101 to 233 s each on 8 vCPUs (AMD EPYC).", "ωB97X-D3(BJ) relaxations of a cation, with its vibrations, and its single points in four functionals and with spin–orbit coupling, in PySCF, 3 runs (1 to 2 atoms): 14 to 189 s each on 4 vCPUs (AMD EPYC).", "ωB97X-D3(BJ) relaxations of an anion, with its vibrations, and its single points in four functionals and with spin–orbit coupling, in PySCF, 3 runs (1 to 2 atoms): 13 to 267 s each on 4 vCPUs (AMD EPYC).", "CCSD(T) in a quadruple-zeta basis, in PySCF, 6 runs (1 atoms): 6 to 94 s each on 4 vCPUs (AMD EPYC)."]}